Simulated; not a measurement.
{"formula": "LuNi2B2C", "space_group": "I4/mmm", "property": "sound speeds, the Debye temperature, and rough estimates of the thermal conductivity", "method": {"name": "Christoffel's equation for sound, starting from the crystal as relaxed in RPBE", "program": "dft", "run_in": "RPBE", "by_quantity": ["Debye temperature, longitudinal speed of sound, transverse speed of sound: RPBE, from the elastic constants"], "in_general": "The elastic constants, from strained cells in the ground state's own method, give the speeds and the Debye temperature. Cahill's model gives the conductivity of a glass, and Slack's formula a rough one for the crystal, with no scattering calculated and the anharmonicity guessed from Poisson's ratio. In our test on 51 measured crystals, with r²SCAN's elastic constants, Slack's was typically off by a factor of 2.6, either way. The ground state's own program gives the stresses. Our own scripts fit the elastic constants to them, and apply the published formulas."}, "structure": {"cell": {"a": 3.498, "c": 10.639}, "sites": [["Lu", "2a", 0, 0, 0], ["Ni", "4d", 0, 0.5, 0.25], ["B", "4e", 0, 0, 0.3591], ["C", "2b", 0, 0, 0.5]], "relaxed_in": "RPBE", "starting_structure": "a calculated one from the Materials Project"}, "values": {"longitudinal_sound_speed_of_a_polycrystal_in_km/s": 5.74, "shear_sound_speed_of_a_polycrystal_in_km/s": 2.94, "Debye_mean_of_the_sound_speeds_in_km/s": 3.26, "highest_sound_speed_in_any_direction_in_km/s": 6.35, "lowest_sound_speed_in_any_direction_in_km/s": 2.54, "acoustic_impedance_of_a_polycrystal_in_MRayl": 47.8, "Debye_temperature_from_the_elastic_constants_in_K": 438, "least_lattice_thermal_conductivity_at_300_K_by_Cahill's_model_in_W/(m_K)": 1.13, "lattice_thermal_conductivity_at_300_K_by_Slack's_formula_in_W/(m_K)": null}, "notes_on_the_results": {"notes": ["Sound, from the elastic constants by the DFT code's RPBE: in a polycrystal 5.74 km/s lengthwise and 2.94 in shear, from a bulk modulus of 178 GPa, a shear modulus of 72.1 GPa and a density of 8.32 g/cm³. Its acoustic impedance is 47.8 MRayl.", "The three waves' speeds in km/s are 5.62, 3.96 and 2.54 along a; 5.96, 2.54 and 2.54 along c. Over all directions they range from 2.54 to 6.35.", "Debye temperature: 438 K, from a mean speed of 3.26 km/s, which is over the single crystal's directions and weights the slowest waves most.", "Cahill's model gives 1.13 W/(m K) at 300 K for the conductivity that its lattice would have as a glass, which is roughly the least that it could have.", "In RPBE it is a metal, whose electrons carry and scatter heat, so Slack's estimate is left out."]}, "run_times": {"this_calculation": ["RPBE relaxation in a fixed cell for the elastic constants, 4 runs (6 atoms, 19×19×19 k-mesh, 4 steps): 33 s to 2.3 min each on 16 vCPUs, summing to 5.3 min."]}}